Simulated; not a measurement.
{"material": "amorphous SiO₂/largely crystalline HfO₂ with an oxide layer of W, at 10.9×10¹⁴ cations/cm²", "family": "thinner and thicker dipole layers between amorphous silica and largely crystalline hafnia", "design": {"dopant": "W", "codopant": null, "share": 50, "cations": 12}, "added_cations_1e14_per_cm2": {"W": 10.88}, "method": "Learned potentials made this structure. NEP89 quenched the two films, and PET-MAD relaxed them, and then, with every mass set to 25 u, melted the middle of the stack at 5000 K, held it at 3200 K for 4.5 ps, cooled it to 1400 K in 9 ps and then to 100 K, and relaxed it. r²SCAN at 500 eV (PAW, Γ point, dipole correction) then relaxed it for up to 12 steps, towards 0.12 eV/Å. Atoms tagged 0 stayed where the potentials put them, and those tagged 2 moved as one body. The undoped stacks' and crystalline oxides' values were calculated beforehand in the DFT code, with the same PAW files. A threshold shift is the vacuum step of a blank, which is the same stack with a layer of HfO₂, less this stack's. Each film's order is measured by the strongest Bragg peak of its outermost 12 cations, which is 1 in a perfect crystal. With only that many atoms, even a glass has a sizeable peak by chance. They are mostly atoms that are held during the melt, so either film can be less ordered nearer the layer. A cell counts only if a chain of bonds to oxygen joins the silica to the hafnia. By our own rule, a bond is within 1.25 times the sum of two covalent radii, or 3.1 Å for Ag, Cd, Hg, Tl, Pb, Bi and Po. This test wasn't applied to the blank's cells, or to those of the check against measurements. The blank's layer has as many cations as this one. What HSE06 adds to the blank is taken from a blank with eight.", "check_against_measurements": "At this dose the method failed its check. With La, Al and Y, mean shifts from the blank were 0.37 V off, where predicting no shift gives 0.29, though the three came out in the measured order. From the stack with no layer, which wasn't the check's zero, they were 0.20 V off. The measured values were interpolated or scaled from other doses, and the other elements and quantities are unchecked at this one. No measured shift was compared for W.", "limits": "There is no silicon channel, gate metal or fixed charge, and the layer was put at the interface by hand. The potentials have no explicit long-range electrostatics. PET-MAD's energies favour large dipoles more than r²SCAN's do, so it probably exaggerates differences between layers. The slab's free faces can set its gap. The melt's height is fixed by an assumed volume for each oxide, which the added thickness mostly repeats.", "zero_of_the_shifts": "The blank only adds HfO₂ to HfO₂, which should shift nothing, yet its vacuum step lies 0.41 ± 0.05 V from that of the stack with no layer, for an unknown cause. So the zero of these shifts is unsure by about that much, and those from the blank were mostly more negative than the measured ones. This layer's mean shift is negative from the blank and positive from the stack with no layer, so the calculation doesn't show which way it moves a threshold.", "threshold_shift_of_all_cells_V": {"mean": -0.392, "standard_error": 0.086, "cells": 108, "mean_from_the_stack_with_no_layer": 0.01}, "r2SCAN": {"vacuum_step_hafnia_less_silica_eV": -0.984, "slab_gap_eV": 2.329, "highest_filled_state_shares": {"O": 0.93, "Si": 0.0, "Hf": 0.06, "W": 0.01}, "lowest_empty_state_shares": {"O": 0.38, "Si": 0.0, "Hf": 0.02, "W": 0.6}, "threshold_shift_V": -1.339, "largest_force_left_eV_per_angstrom": 0.109, "dopants": {"W": {"effective_coordination_number": 4.63, "oxygen_bond_angstrom": 1.847, "share_of_its_oxygens_on_Si": 0.09, "share_of_its_oxygens_on_Hf": 0.45}}, "strongest_Bragg_peak_of_the_outermost": {"Hf": 1.0, "Si": 0.66}, "fewest_bonds_to_cut_to_part_the_films": 4, "Si_O_Si_bridges": 46, "oxygens_on_one_Si": 4, "O_O_bonds": 0}, "structure_from_the_learned_potentials": {"cell_angstrom": [10.5, 10.5, 33.0], "elements": "O O O O O Si Si O Si Si Si Si O O O O O O Si O O O Si O Si Si O Si Si O O O O O O Si O O O O Si O O O O Si Si Si O O O Si Si Si O O O O O O O Si O O O Si O O Si Si O O Hf Hf O Hf Hf O Hf O O O O O Hf O O O O Hf O O Hf Hf Hf Hf Hf O Hf O O Hf Hf O O O O O O O O Hf O O Hf O Hf O O O O O Hf O O Hf O O O O O Hf O O O O Hf O Hf O O O Hf O O W O O W O O O O O W O O W W O W O O W O W O O O O O O O W O O O O W O O O O O O O O O W O W O", "tags": "111000101010110100111100010011000101110011101011010100111101110001110000212121122211121111122121111122212111222222222221211111122122211121121222111111111111111111111111111111111111111111111111", "positions_angstrom": [[7.415, 0.714, 9.909], [1.438, 7.73, 9.961], [9.792, 8.569, 12.66], [3.056, 2.138, 5.348], [9.836, 2.84, 7.641], [6.588, 8.017, 8.598], [9.367, 7.063, 12.244], [6.633, 6.939, 7.393], [2.863, 8.242, 9.412], [5.746, 5.693, 6.905], [5.563, 3.531, 11.371], [9.728, 3.36, 6.086], [9.413, 9.61, 10.4], [7.393, 4.475, 14.346], [7.892, 8.933, 8.443], [2.698, 0.367, 11.26], [4.562, 0.267, 6.515], [6.863, 2.815, 7.581], [6.356, 6.601, 11.506], [1.647, 2.706, 11.666], [6.505, 2.354, 12.024], [6.323, 7.316, 10.039], [1.737, 2.535, 6.182], [1.404, 1.349, 7.258], [3.181, 6.99, 6.761], [0.9, 6.19, 10.062], [0.522, 5.616, 8.59], [4.098, 9.515, 7.382], [9.467, 10.0, 11.971], [3.87, 9.318, 13.136], [2.936, 9.624, 8.534], [5.341, 8.984, 8.271], [10.031, 4.957, 6.212], [0.197, 0.539, 12.157], [1.696, 6.51, 6.36], [1.311, 1.223, 11.189], [3.798, 8.546, 10.691], [3.696, 5.005, 15.27], [3.284, 7.019, 8.396], [5.412, 4.876, 8.267], [3.938, 9.882, 11.614], [0.662, 1.457, 9.721], [6.268, 4.986, 11.346], [1.871, 3.975, 6.95], [4.051, 3.765, 11.909], [6.883, 3.196, 5.986], [2.427, 5.578, 14.45], [2.451, 4.07, 11.859], [3.531, 8.483, 6.259], [1.974, 4.558, 13.307], [0.426, 2.668, 5.226], [4.203, 7.811, 13.615], [5.512, 3.273, 8.381], [0.095, 1.511, 8.213], [10.062, 6.367, 10.958], [7.776, 7.024, 12.108], [1.996, 5.188, 10.754], [2.84, 6.958, 13.706], [6.562, 4.777, 5.856], [5.397, 0.06, 11.442], [8.008, 0.156, 12.361], [8.504, 10.201, 9.215], [9.449, 0.382, 8.116], [4.343, 6.039, 6.181], [8.344, 2.953, 5.378], [6.822, 0.845, 11.448], [5.403, 2.871, 9.9], [5.266, 7.108, 12.612], [0.892, 5.282, 7.052], [4.426, 1.811, 6.139], [4.299, 2.592, 7.562], [5.72, 2.302, 5.291], [7.448, 1.77, 27.344], [0.46, 2.748, 23.628], [2.196, 0.627, 27.764], [0.467, 8.028, 23.725], [3.948, 1.777, 27.344], [5.757, 9.465, 24.062], [9.282, 0.021, 22.393], [2.193, 5.88, 27.772], [0.445, 3.03, 25.765], [9.196, 8.32, 27.713], [9.195, 6.786, 23.947], [2.603, 9.211, 16.788], [4.0, 2.87, 23.598], [5.7, 0.627, 27.767], [8.742, 1.576, 16.991], [2.248, 6.879, 23.812], [3.34, 3.856, 21.888], [7.353, 2.647, 23.605], [0.49, 1.346, 21.885], [0.443, 5.556, 25.957], [3.943, 7.03, 27.341], [2.237, 0.083, 22.477], [9.196, 9.688, 26.235], [7.044, 4.882, 20.654], [7.298, 7.805, 23.645], [5.721, 3.978, 24.044], [9.187, 8.2, 20.096], [3.913, 6.768, 21.852], [9.193, 5.878, 27.774], [0.445, 1.773, 27.344], [5.697, 9.692, 26.238], [5.601, 1.557, 23.717], [5.695, 5.883, 27.771], [7.456, 8.634, 19.225], [5.634, 6.876, 24.153], [2.182, 4.203, 24.099], [7.448, 0.305, 25.946], [5.695, 3.069, 27.718], [9.196, 3.065, 27.727], [2.195, 9.694, 26.235], [2.192, 8.322, 27.707], [0.445, 8.282, 25.754], [7.446, 7.028, 27.344], [0.445, 0.309, 25.949], [9.195, 4.438, 26.252], [7.455, 3.028, 25.765], [5.692, 8.323, 27.713], [7.427, 0.855, 22.134], [3.946, 8.282, 25.755], [0.313, 6.568, 22.215], [2.113, 5.414, 22.397], [2.238, 9.409, 24.172], [5.613, 3.396, 20.775], [5.566, 0.067, 22.296], [8.497, 8.596, 21.913], [7.45, 8.277, 25.757], [3.944, 5.555, 25.958], [2.205, 1.652, 23.797], [3.949, 0.308, 25.951], [5.696, 4.443, 26.249], [2.197, 3.068, 27.719], [3.156, 8.041, 19.823], [9.224, 4.25, 24.103], [3.938, 1.413, 21.838], [0.444, 7.03, 27.341], [0.322, 4.194, 22.194], [4.052, 7.92, 23.712], [9.194, 0.622, 27.765], [9.223, 9.407, 24.144], [7.447, 5.554, 25.957], [2.193, 4.441, 26.248], [3.947, 3.03, 25.762], [8.9, 5.962, 20.596], [6.363, 9.902, 18.487], [9.454, 2.191, 19.915], [5.177, 8.157, 18.502], [8.97, 4.986, 14.762], [6.066, 8.322, 21.926], [5.11, 2.916, 16.591], [1.183, 5.759, 15.457], [0.712, 5.946, 17.969], [1.895, 2.457, 19.852], [4.881, 7.843, 20.605], [4.69, 7.92, 15.208], [9.73, 6.094, 13.491], [0.547, 4.52, 16.804], [4.076, 8.372, 16.897], [5.41, 9.872, 20.186], [9.259, 5.45, 22.569], [8.095, 3.743, 21.972], [2.072, 3.714, 16.989], [9.502, 10.179, 17.045], [7.421, 5.99, 22.518], [1.93, 6.838, 19.11], [0.398, 0.64, 18.093], [5.084, 10.015, 17.115], [9.88, 3.631, 17.885], [7.399, 3.938, 18.838], [8.984, 5.774, 16.318], [9.72, 10.215, 20.298], [10.064, 9.876, 15.476], [3.956, 2.864, 20.153], [4.364, 1.528, 19.176], [9.243, 1.669, 23.773], [1.999, 10.379, 20.306], [7.624, 9.879, 17.046], [4.37, 4.408, 16.94], [2.106, 5.547, 20.262], [3.196, 6.793, 17.578], [3.825, 9.311, 22.16], [7.095, 1.094, 18.919], [0.604, 9.357, 22.303], [9.72, 8.684, 17.976], [3.894, 4.145, 18.824], [5.673, 5.5, 17.114], [5.784, 6.364, 20.12], [8.405, 2.485, 18.536], [10.131, 3.636, 15.25], [0.756, 1.026, 19.864], [0.661, 7.842, 19.788]]}, "structure_after_r2SCAN": {"cell_angstrom": [10.5, 10.5, 33.0], "elements": "O O O O O Si Si O Si Si Si Si O O O O O O Si O O O Si O Si Si O Si Si O O O O O O Si O O O O Si O O O O Si Si Si O O O Si Si Si O O O O O O O Si O O O Si O O Si Si O O Hf Hf O Hf Hf O Hf O O O O O Hf O O O O Hf O O Hf Hf Hf Hf Hf O Hf O O Hf Hf O O O O O O O O Hf O O Hf O Hf O O O O O Hf O O Hf O O O O O Hf O O O O Hf O Hf O O O Hf O O W O O W O O O O O W O O W W O W O O W O W O O O O O O O W O O O O W O O O O O O O O O W O W O", "tags": "111000101010110100111100010011000101110011101011010100111101110001110000212121122211121111122121111122212111222222222221211111122122211121121222111111111111111111111111111111111111111111111111", "positions_angstrom": [[7.444, 0.714, 9.911], [1.46, 7.708, 9.976], [9.817, 8.561, 12.667], [3.056, 2.138, 5.348], [9.836, 2.84, 7.641], [6.588, 8.017, 8.598], [9.453, 7.022, 12.302], [6.633, 6.939, 7.393], [2.872, 8.244, 9.418], [5.746, 5.693, 6.905], [5.596, 3.517, 11.365], [9.728, 3.36, 6.086], [9.432, 9.591, 10.392], [7.793, 4.363, 14.599], [7.892, 8.933, 8.443], [2.716, 0.376, 11.271], [4.562, 0.267, 6.515], [6.863, 2.815, 7.581], [6.436, 6.589, 11.508], [1.653, 2.715, 11.715], [6.545, 2.348, 12.016], [6.382, 7.322, 10.053], [1.737, 2.535, 6.182], [1.404, 1.349, 7.258], [3.181, 6.99, 6.761], [0.939, 6.162, 10.07], [0.522, 5.616, 8.59], [4.098, 9.515, 7.382], [9.489, 9.981, 11.96], [3.954, 9.34, 13.148], [2.936, 9.624, 8.534], [5.341, 8.984, 8.271], [10.031, 4.957, 6.212], [0.208, 0.534, 12.148], [1.696, 6.51, 6.36], [1.327, 1.237, 11.198], [3.811, 8.555, 10.693], [3.963, 4.96, 15.258], [3.284, 7.019, 8.396], [5.412, 4.876, 8.267], [3.962, 9.89, 11.618], [0.675, 1.477, 9.725], [6.286, 4.979, 11.348], [1.871, 3.975, 6.95], [4.086, 3.724, 11.903], [6.883, 3.196, 5.986], [2.671, 5.565, 14.5], [2.496, 4.065, 11.88], [3.531, 8.483, 6.259], [2.117, 4.61, 13.336], [0.426, 2.668, 5.226], [4.366, 7.86, 13.653], [5.512, 3.273, 8.381], [0.095, 1.511, 8.213], [10.142, 6.313, 11.021], [7.87, 6.923, 12.127], [2.045, 5.156, 10.742], [3.036, 6.976, 13.799], [6.562, 4.777, 5.856], [5.418, 0.068, 11.418], [8.027, 0.13, 12.354], [8.517, 10.19, 9.215], [9.449, 0.382, 8.116], [4.343, 6.039, 6.181], [8.344, 2.953, 5.378], [6.848, 0.835, 11.445], [5.429, 2.863, 9.896], [5.384, 7.161, 12.608], [0.892, 5.282, 7.052], [4.426, 1.811, 6.139], [4.299, 2.592, 7.562], [5.72, 2.302, 5.291], [8.059, 1.637, 27.482], [1.064, 2.628, 23.769], [2.806, 0.494, 27.901], [1.06, 7.914, 23.86], [4.558, 1.644, 27.481], [6.373, 9.34, 24.172], [9.879, -0.09, 22.535], [2.803, 5.747, 27.909], [1.056, 2.897, 25.902], [9.806, 8.187, 27.85], [9.777, 6.654, 24.114], [3.138, 9.255, 17.051], [4.6, 2.754, 23.716], [6.311, 0.493, 27.904], [9.331, 1.435, 17.142], [2.842, 6.757, 23.9], [3.895, 3.73, 22.003], [7.946, 2.517, 23.75], [1.088, 1.242, 22.027], [1.053, 5.422, 26.094], [4.554, 6.897, 27.479], [2.852, -0.027, 22.616], [9.806, 9.555, 26.372], [7.634, 4.753, 20.763], [7.881, 7.707, 23.784], [6.324, 3.851, 24.166], [9.764, 8.027, 20.248], [4.55, 6.66, 21.962], [9.804, 5.745, 27.912], [1.055, 1.64, 27.482], [6.307, 9.558, 26.376], [6.191, 1.429, 23.84], [6.306, 5.749, 27.908], [8.031, 8.465, 19.362], [6.226, 6.762, 24.26], [2.784, 4.083, 24.229], [8.058, 0.172, 26.084], [6.305, 2.936, 27.856], [9.807, 2.932, 27.864], [2.805, 9.561, 26.372], [2.803, 8.188, 27.845], [1.055, 8.148, 25.892], [8.056, 6.894, 27.481], [1.055, 0.175, 26.086], [9.806, 4.304, 26.389], [8.065, 2.895, 25.903], [6.302, 8.19, 27.851], [8.025, 0.74, 22.265], [4.557, 8.149, 25.892], [0.866, 6.457, 22.343], [2.674, 5.273, 22.514], [2.859, 9.278, 24.302], [6.136, 3.354, 20.87], [6.16, -0.033, 22.397], [9.119, 8.466, 22.06], [8.061, 8.144, 25.894], [4.555, 5.422, 26.096], [2.81, 1.53, 23.941], [4.559, 0.175, 26.088], [6.306, 4.31, 26.386], [2.808, 2.935, 27.856], [3.777, 7.938, 19.923], [9.824, 4.128, 24.235], [4.534, 1.305, 21.96], [1.054, 6.896, 27.478], [0.906, 4.079, 22.331], [4.636, 7.809, 23.849], [9.805, 0.488, 27.902], [9.826, 9.282, 24.279], [8.058, 5.421, 26.095], [2.803, 4.308, 26.385], [4.558, 2.897, 25.899], [9.474, 5.867, 20.697], [6.938, 9.704, 18.581], [10.009, 2.085, 20.042], [5.769, 8.029, 18.527], [9.349, 4.974, 14.94], [6.699, 8.227, 22.005], [5.4, 2.836, 16.498], [1.466, 5.762, 15.556], [1.186, 5.931, 18.149], [2.458, 2.349, 19.988], [5.495, 7.704, 20.729], [4.971, 7.972, 15.2], [9.88, 6.136, 13.589], [0.937, 4.536, 16.965], [4.568, 8.355, 16.98], [5.982, 9.753, 20.27], [9.83, 5.348, 22.731], [8.662, 3.636, 22.112], [2.486, 3.746, 17.075], [10.103, 10.056, 17.196], [8.022, 5.899, 22.633], [2.492, 6.794, 19.24], [0.986, 0.519, 18.247], [5.681, 9.907, 17.17], [10.357, 3.546, 18.005], [7.935, 3.792, 18.953], [9.379, 5.744, 16.511], [10.311, 10.104, 20.456], [10.678, 9.735, 15.638], [4.491, 2.798, 20.221], [4.938, 1.448, 19.291], [9.846, 1.551, 23.915], [2.589, 10.267, 20.439], [8.216, 9.741, 17.181], [4.702, 4.325, 16.916], [2.685, 5.485, 20.374], [3.666, 6.77, 17.639], [4.432, 9.198, 22.293], [7.655, 0.934, 19.059], [1.211, 9.26, 22.462], [10.314, 8.569, 18.136], [4.401, 4.031, 18.851], [6.024, 5.405, 17.031], [6.382, 6.241, 20.198], [8.922, 2.314, 18.69], [10.525, 3.638, 15.374], [1.328, 0.899, 20.026], [1.273, 7.805, 19.994]]}, "notes_on_the_results": {"note": "This is one small cell. Its step scatters from cell to cell by 0.6 to 1.2 V, depending on the layer, so only the mean of many is a prediction. A state's shares are as the DFT code divides it among the atoms, and another division would give other shares. In 25 of the 108 cells in the mean, cutting 3 bonds or fewer would part the two films. The other 83 have a mean shift of −0.36 ± 0.10 V."}, "run_times": ["melt and quench of 2 cells with the learned potential PET-MAD, 64 runs (192 atoms): 2,823 to 6,207 s each on 4 vCPUs (AMD EPYC, Intel Xeon).", "r²SCAN relaxation, 128 runs (192 atoms): 179 to 1,510 s each on 16 vCPUs (AMD EPYC, Intel Xeon).", "HSE06 single point, 4 runs (192 atoms): 663 to 1,367 s each on 16 vCPUs (AMD EPYC, Intel Xeon)."]}